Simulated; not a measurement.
{"material": "CaPb₃ on Ge(110)", "family": "metallic compounds on silicon and germanium", "design": {"semiconductor": "Ge", "face": "(110)", "contact": "CaPb3"}, "name": "CaPb₃ on Ge(110)", "semiconductor": "Ge", "semiconductor_face": "(110)", "contact": "CaPb3", "contact_structure": "relaxed from COD 5910096", "contact_space_group": "Pm-3m", "spin": "none, so any magnetic order is left out", "terminating_element": null, "segregated_element": null, "method": "Periodic cells of alternating semiconductor and contact, each with two interfaces and its own orientation of the contact, which takes the strain. The learned potential PET-MAD chose each cell's endings and arrangement. Our DFT code then relaxed all but the semiconductor's middle in r²SCAN (PAW, 480 eV). A barrier joins r²SCAN's Fermi level to the bulk's HSE06 band edges through the electrostatic potential in that middle, with spin–orbit coupling in the valence edge. It and the interface energy are means of the cell's two interfaces. The interface energy is against the bulk semiconductor and the strained contact, whose strain energy is the learned potential's, at the chemical potentials given, which are in the middle of any range that is left free, and against the pure element for any added atoms. That with no reservoir has each cell at the potentials that favour it least, of those that the two crystals allow. A relaxation has settled once its forces are under 0.12 eV/Å and the next step promises under 0.03 eV, or once they are under 0.35 eV/Å and two steps have gained under 0.03 eV.", "check_against_measurements": {"summary": "This method failed its comparison with measurements on such contacts. Against published barriers of 12 compound contacts on Si and Ge, half of them sputtered nitrides and most with one reading, it was 0.30 eV off (root mean square). The difference between two contacts was 0.36 eV off, which is worse than the 0.26 eV of predicting none, and had the right sign in only 7 of 18 pairs that differ by 0.2 eV or more. Three of the nitrides, including the worst miss, had an amorphous layer at the interface, which the calculation lacks, but it fails without them too. SiGe and interface energies are unchecked. So these values are this method's, and aren't known to be a real contact's.", "properties": {}}, "known_limit": "In the comparison with measurements, six of the seven contacts on Ge whose electron barriers were calculated under 0.35 eV measure 0.49 to 0.60 eV. So a low calculated electron barrier on Ge, or a high one for holes, is probably not a real contact's.", "notes": ["with one cell, the barrier is that of the arrangement found, and another search could give a different one", "every interface is clean and at 0 K; the search lets the outer 3 to 4 Å of each crystal mix, which for a reactive metal can take up most or all of the contact, as that may be only 11 Å thick", "the search is short and can miss the lowest arrangement, and the barriers have no image lowering or band bending", "the k-mesh is shifted to leave out the zone's centre, so states at a band's very edge aren't sampled; a negative barrier means that the Fermi level lies in the band, and its size is rough", "VASP supplied the band edges' small steps from the k-mesh to the true extrema, and the spin–orbit shift"], "caution": "Some of these results are doubtful; see the notes after them.", "electron_barrier_eV": 0.73, "hole_barrier_eV": -0.08, "hse06_band_gap_eV": 0.65, "interface_energy_J_per_m2": 0.34, "interface_energy_with_no_reservoir_J_per_m2": 0.85, "values_are": "means over the cells", "cells_without_a_result": 0, "barrier_standard_error_eV": 0.14, "barrier_standard_error_is": "from the 0.14 eV by which such a contact's cells usually scatter", "chemical_potentials_against_the_elements_eV": {"Ge": 0.0, "Ca": -0.8, "Pb": -0.27}, "cells": [{"contact_face": "(110)", "contact_strains_percent": [0.0, 0.0], "area_angstrom2": 68.3, "formula": "Ca13Ge84Pb23", "electron_barrier_eV": 0.73, "hole_barrier_eV": -0.08, "interface_energy_J_per_m2": 0.34, "rough_electron_barriers_at_the_semiconductors_upper_and_lower_faces_from_the_field_in_its_middle_eV": [0.67, 0.8], "k_mesh": [4, 4, 1], "largest_force_eV_per_angstrom": 0.056, "relaxation_settled": true, "thickest_mixed_layer_angstrom": 0.0, "contact_atoms": 36, "contact_atoms_over_3.6_angstrom_from_the_semiconductors": 27, "structure_from_the_learned_potential": {"lattice_angstrom": [[4.013, 5.676, 0.0], [-8.027, 5.676, 0.0], [-0.05, 1.93, 44.645]], "species": ["Pb", "Pb", "Pb", "Pb", "Ca", "Pb", "Ca", "Ca", "Ge", "Ge", "Ge", "Ge", "Ge", "Ge", "Ge", "Ge", "Ge", "Ge", "Ge", "Ge", "Ge", "Ge", "Ge", "Ge", "Ge", "Ge", "Ge", "Ge", "Ge", "Ge", "Ge", "Ge", "Ge", "Ge", "Ge", "Ge", "Ge", "Ge", "Ge", "Ge", "Ge", "Ge", "Ge", "Ge", "Ge", "Ge", "Ge", "Ge", "Ge", "Ge", "Ge", "Ge", "Ge", "Ge", "Ge", "Ge", "Ge", "Ge", "Ge", "Ge", "Ge", "Ge", "Ge", "Ge", "Ge", "Ge", "Ge", "Ge", "Ge", "Ge", "Ge", "Ge", "Ge", "Ge", "Ge", "Ge", "Ge", "Ge", "Ge", "Ge", "Ge", "Ge", "Ge", "Ge", "Ge", "Ge", "Ge", "Ge", "Ge", "Ge", "Ge", "Ge", "Ca", "Ca", "Ca", "Ca", "Pb", "Pb", "Pb", "Pb", "Pb", "Pb", "Ca", "Ca", "Pb", "Pb", "Pb", "Pb", "Pb", "Pb", "Ca", "Ca", "Pb", "Pb", "Pb", "Pb", "Pb", "Pb", "Ca", "Ca"], "cartesian_positions_angstrom": [[-0.846, 6.883, -16.249], [-5.148, 9.488, -16.333], [-3.041, 3.742, -16.168], [0.758, 1.111, -16.233], [-2.218, 9.575, -14.623], [-4.97, 6.981, -14.085], [2.029, 5.944, -13.991], [-2.036, 5.722, -13.55], [-2.017, 2.758, -12.285], [0.07, 4.254, -12.228], [-3.962, 10.09, -12.144], [-4.131, 4.227, -12.107], [-2.098, 8.389, -12.029], [-5.916, 8.559, -12.004], [-2.013, 1.495, -10.123], [0.043, 5.628, -10.121], [-0.009, 0.042, -10.066], [-4.042, 5.63, -10.057], [-2.006, 7.033, -10.004], [-6.011, 7.11, -10.016], [-2.002, 2.829, -8.05], [0.003, 4.271, -8.051], [-4.01, 9.961, -8.052], [-2.013, 8.505, -8.028], [-4.012, 4.246, -8.026], [2.014, 2.852, -8.017], [-2.007, 7.095, -6.02], [-6.02, 7.095, -6.02], [2.007, 7.095, -6.02], [-4.013, 5.676, -6.02], [-8.027, 5.676, -6.02], [0.0, 5.676, -6.02], [-4.013, 4.257, -4.013], [-4.013, 9.932, -4.013], [0.0, 4.257, -4.013], [-2.007, 8.514, -4.013], [-6.02, 8.514, -4.013], [-2.007, 2.838, -4.013], [-2.007, 7.095, -2.007], [-6.02, 7.095, -2.007], [2.007, 7.095, -2.007], [-4.013, 5.676, -2.007], [-8.027, 5.676, -2.007], [0.0, 5.676, -2.007], [-4.013, 4.257, 0.0], [-4.013, 9.932, 0.0], [0.0, 4.257, 0.0], [-2.007, 8.514, 0.0], [-6.02, 8.514, 0.0], [-2.007, 2.838, 0.0], [-2.007, 7.095, 2.007], [-6.02, 7.095, 2.007], [2.007, 7.095, 2.007], [-4.013, 5.676, 2.007], [-8.027, 5.676, 2.007], [0.0, 5.676, 2.007], [-4.013, 4.257, 4.013], [-4.013, 9.932, 4.013], [0.0, 4.257, 4.013], [-2.007, 8.514, 4.013], [-6.02, 8.514, 4.013], [-2.007, 2.838, 4.013], [-2.007, 7.095, 6.02], [-6.02, 7.095, 6.02], [2.007, 7.095, 6.02], [-4.013, 5.676, 6.02], [-8.027, 5.676, 6.02], [0.0, 5.676, 6.02], [-4.021, 4.252, 8.03], [2.007, 2.844, 8.023], [-4.009, 9.938, 8.035], [-2.007, 2.834, 8.042], [-0.002, 4.266, 8.044], [-2.013, 8.5, 8.038], [-6.021, 7.103, 10.03], [-4.027, 5.649, 10.053], [-4.008, 11.347, 10.056], [0.002, 5.687, 10.061], [-1.991, 1.43, 10.07], [-2.027, 7.086, 10.056], [-6.003, 8.535, 12.03], [-4.026, 4.213, 12.058], [-2.003, 2.805, 12.114], [-0.01, 4.292, 12.098], [-4.01, 9.988, 12.107], [-2.044, 8.498, 12.067], [-5.921, 7.151, 14.051], [-2.144, 7.052, 14.075], [0.023, 5.724, 14.14], [-7.932, 5.714, 14.171], [-4.061, 5.445, 14.154], [-1.967, 1.571, 14.277], [2.102, 4.07, 15.518], [-1.799, 4.172, 15.866], [-5.805, 5.889, 16.626], [-0.065, 7.364, 16.655], [-3.063, 8.519, 16.307], [0.671, 2.895, 18.213], [2.821, 5.956, 18.116], [-2.874, 5.986, 18.279], [-2.359, 2.978, 19.471], [-6.077, 5.83, 19.853], [-0.104, 5.653, 20.027], [-4.12, 8.742, 19.602], [0.933, 2.873, 21.479], [2.938, 5.848, 21.415], [-3.156, 5.876, 21.509], [-1.166, 8.642, 21.474], [-0.116, 5.862, 23.403], [-4.142, 8.707, 23.232], [-2.097, 3.003, 23.167], [-6.113, 5.834, 23.31], [2.881, 5.782, 25.014], [0.97, 3.061, 25.06], [-1.114, 8.673, 24.924], [-3.085, 5.895, 25.085], [-2.171, 3.064, 26.773], [-6.115, 5.92, 26.749], [-0.141, 5.93, 26.841], [-3.996, 8.668, 26.922]]}, "structure_relaxed_in_r2scan": {"lattice_angstrom": [[4.013, 5.676, 0.0], [-8.027, 5.676, 0.0], [-0.144, 1.944, 44.641]], "species": ["Pb", "Pb", "Pb", "Pb", "Ca", "Pb", "Ca", "Ca", "Ge", "Ge", "Ge", "Ge", "Ge", "Ge", "Ge", "Ge", "Ge", "Ge", "Ge", "Ge", "Ge", "Ge", "Ge", "Ge", "Ge", "Ge", "Ge", "Ge", "Ge", "Ge", "Ge", "Ge", "Ge", "Ge", "Ge", "Ge", "Ge", "Ge", "Ge", "Ge", "Ge", "Ge", "Ge", "Ge", "Ge", "Ge", "Ge", "Ge", "Ge", "Ge", "Ge", "Ge", "Ge", "Ge", "Ge", "Ge", "Ge", "Ge", "Ge", "Ge", "Ge", "Ge", "Ge", "Ge", "Ge", "Ge", "Ge", "Ge", "Ge", "Ge", "Ge", "Ge", "Ge", "Ge", "Ge", "Ge", "Ge", "Ge", "Ge", "Ge", "Ge", "Ge", "Ge", "Ge", "Ge", "Ge", "Ge", "Ge", "Ge", "Ge", "Ge", "Ge", "Ca", "Ca", "Ca", "Ca", "Pb", "Pb", "Pb", "Pb", "Pb", "Pb", "Ca", "Ca", "Pb", "Pb", "Pb", "Pb", "Pb", "Pb", "Ca", "Ca", "Pb", "Pb", "Pb", "Pb", "Pb", "Pb", "Ca", "Ca"], "cartesian_positions_angstrom": [[-0.807, 6.806, -16.202], [-5.022, 9.552, -16.359], [-2.964, 3.694, -16.144], [0.863, 1.033, -16.284], [-2.112, 9.586, -14.571], [-4.919, 7.069, -14.072], [2.029, 5.912, -13.906], [-2.041, 5.729, -13.468], [-2.036, 2.766, -12.27], [0.045, 4.24, -12.196], [-3.982, 10.085, -12.126], [-4.149, 4.218, -12.08], [-2.138, 8.398, -11.993], [-5.944, 8.567, -11.951], [-2.038, 1.498, -10.093], [0.029, 5.637, -10.096], [-0.03, 0.053, -10.049], [-4.055, 5.62, -10.03], [-2.024, 7.023, -9.976], [-6.022, 7.087, -9.986], [-2.011, 2.841, -8.033], [-0.005, 4.269, -8.041], [-4.022, 9.958, -8.047], [-2.026, 8.51, -8.016], [-4.024, 4.235, -8.01], [2.004, 2.86, -8.009], [-2.007, 7.095, -6.02], [-6.02, 7.095, -6.02], [2.007, 7.095, -6.02], [-4.013, 5.676, -6.02], [-8.027, 5.676, -6.02], [0.0, 5.676, -6.02], [-4.013, 4.257, -4.013], [-4.013, 9.932, -4.013], [0.0, 4.257, -4.013], [-2.007, 8.514, -4.013], [-6.02, 8.514, -4.013], [-2.007, 2.838, -4.013], [-2.007, 7.095, -2.007], [-6.02, 7.095, -2.007], [2.007, 7.095, -2.007], [-4.013, 5.676, -2.007], [-8.027, 5.676, -2.007], [0.0, 5.676, -2.007], [-4.013, 4.257, 0.0], [-4.013, 9.932, 0.0], [0.0, 4.257, 0.0], [-2.007, 8.514, 0.0], [-6.02, 8.514, 0.0], [-2.007, 2.838, 0.0], [-2.007, 7.095, 2.007], [-6.02, 7.095, 2.007], [2.007, 7.095, 2.007], [-4.013, 5.676, 2.007], [-8.027, 5.676, 2.007], [0.0, 5.676, 2.007], [-4.013, 4.257, 4.013], [-4.013, 9.932, 4.013], [0.0, 4.257, 4.013], [-2.007, 8.514, 4.013], [-6.02, 8.514, 4.013], [-2.007, 2.838, 4.013], [-2.007, 7.095, 6.02], [-6.02, 7.095, 6.02], [2.007, 7.095, 6.02], [-4.013, 5.676, 6.02], [-8.027, 5.676, 6.02], [0.0, 5.676, 6.02], [-4.016, 4.255, 8.026], [2.012, 2.845, 8.014], [-4.004, 9.934, 8.024], [-2.006, 2.84, 8.034], [0.004, 4.263, 8.031], [-2.008, 8.503, 8.03], [-6.009, 7.097, 10.008], [-4.017, 5.65, 10.044], [-4.002, 11.36, 10.022], [0.009, 5.693, 10.031], [-1.987, 1.426, 10.046], [-2.02, 7.081, 10.038], [-5.986, 8.547, 11.989], [-4.012, 4.216, 12.048], [-1.991, 2.806, 12.083], [-0.004, 4.28, 12.045], [-3.989, 9.99, 12.057], [-2.026, 8.508, 12.036], [-5.92, 7.163, 14.012], [-2.139, 7.087, 14.059], [0.03, 5.752, 14.065], [-7.908, 5.7, 14.119], [-4.066, 5.48, 14.139], [-1.947, 1.554, 14.251], [2.091, 4.106, 15.42], [-1.817, 4.222, 15.719], [-5.863, 5.968, 16.591], [-0.047, 7.357, 16.558], [-2.986, 8.633, 16.314], [0.665, 3.027, 18.156], [2.782, 5.941, 18.138], [-2.946, 5.984, 18.174], [-2.302, 3.047, 19.409], [-6.032, 5.783, 19.815], [-0.141, 5.77, 20.067], [-4.098, 8.727, 19.563], [0.883, 2.858, 21.425], [2.919, 5.805, 21.424], [-3.142, 5.898, 21.471], [-1.111, 8.721, 21.529], [-0.112, 5.833, 23.418], [-4.152, 8.669, 23.236], [-2.105, 3.0, 23.222], [-6.114, 5.816, 23.284], [2.902, 5.736, 25.007], [0.981, 3.002, 25.038], [-1.148, 8.643, 24.968], [-3.11, 5.869, 25.072], [-2.222, 3.028, 26.866], [-6.108, 5.842, 26.765], [-0.149, 5.848, 26.847], [-4.042, 8.642, 26.974]]}}], "notes_on_the_results": {"notes": ["at hole barriers under 0.02 eV the Fermi level is inside r²SCAN's own valence band, whose holes may hold the barrier up", "the search could add or remove atoms at the chemical potentials given, as if from a reservoir, and the interface energy includes what that gained; had the two crystals been their only source, with pure elements left over, the same cells would give 0.85 J/m², or less if those elements reacted in turn"]}, "run_times": ["structure search with the learned potential PET-MAD (120 atoms): 470 s on 16 vCPUs (AMD EPYC).", "r²SCAN relaxation in our DFT code (120 atoms): 210 s on 16 vCPUs (Intel Xeon).", "r²SCAN single point in our DFT code (120 atoms): 897 s on 16 vCPUs (AMD EPYC)."]}